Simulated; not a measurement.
{"material": "KNbO₃/La₀.₅Bi₀.₅ScO₃ on KNbO₃(001)", "family": "junctions of perovskite oxides", "design": {"substrate": "KNbO3", "face": "001", "first": "KNbO3", "second": "La0.5Bi0.5ScO3"}, "junction": "KNbO₃/La₀.₅Bi₀.₅ScO₃ on KNbO₃(001)", "structure": "perovskite", "substrate": "KNbO₃", "face": "(001)", "method": {"program": "dft", "version": "0.2.0 for most permittivities and relaxations of superlattices", "settings": "PAW at 520 eV. Each layer is relaxed in r²SCAN as a strained bulk crystal. Its band edges are those of a dielectric-dependent hybrid, which is PBE0 with its share of exact exchange set once to the inverse of the layer's electronic permittivity in r²SCAN. r²SCAN adds the shifts from a finer k-mesh and from spin–orbit coupling. The potentials at the atoms of an r²SCAN superlattice line up the two layers, whose middles are held while the interfaces relax, and the barriers are the mean of its two interfaces'."}, "check_against_measurements": {"summary": "The barrier for holes was compared with five measured junctions (Schafranek et al., 2011; Treske et al., 2015; Baniecki et al., 2017; Kim et al., 2019; Hoffmann et al., 2026), which are too few for a verdict. Two of the five are photoemission values that their authors think 0.3 and 0.4 eV too small, and two more junctions were left out since laboratories disagree. Its mean error was 0.58 eV in a value, more than the measured values' mean size of 0.34 eV, and 0.43 eV in a change between two junctions, which beats predicting no change (0.73 eV) only through one of the five. Two barriers calculated as 1.1 eV were measured as 0.16 and 0.30 eV, and one calculated as −0.54 eV as 0.15 eV. HSE06, which hadn't been chosen beforehand, did better on the same five, with 0.37 eV in a value and 0.16 eV in a change. The barrier for electrons did worse than predicting no change, with a mean error of 1.2 eV on six junctions, whose values were derived from valence offsets and gaps, or from tunnelling fits that their authors call underestimates (Kim et al., 2017 and 2019; Cho et al., 2021). Alloys and the gaps are unchecked.", "properties": {"barrier for holes": {"bar": "missed, with too few cases, an error in a change of 0.43 eV, against a bar of 0.35 and 0.73 for predicting no change, and an error in a value of 0.58 eV, against a bar of 0.17", "least_change_taken_as_resolved": "0.75 eV"}}, "failed": {"barrier for electrons": "an error in a change of 0.83 eV, against a bar of 0.13 and 0.27 for predicting no change"}}, "warnings": "An alloy is one small ordered cell, the interfaces are undoped, and the atoms don't vibrate. Whether a layer could be grown, or would relax its strain, separate or take another structure, is untested. Each bulk layer keeps a centre of inversion, so a ferroelectric is calculated unpolarised. The superlattice's free planes can polarise. In five junctions with a titanate, barring their moves in the plane changed the r²SCAN line-up by up to 0.05 eV. Relaxed in the DFT code's r²SCAN, eleven alloys' lattice constants lay from 0.1% below to 0.8% above the interpolated ones, so an alloy's strains can be out by that much. Two B cations in equal amounts are in rock-salt order, whose gap may be far from a random alloy's. The layers share an AO plane at one interface and a BO₂ plane at the other, and the barriers are the mean of the two. Those planes leave no charge even where the cations' valences differ, so any electron gas is left out.", "definitions": "The barrier for electrons is the second layer's conduction edge less the first's, and that for holes is the first's valence edge less the second's. Of the four methods, the last is the result, and the only one that the check against measurements speaks of. The substrate only sets the lattice in the plane. Strain is positive under tension, against a lattice that in an alloy is interpolated linearly between calculated ones.", "barriers_from_the_first_layer_into_the_second_eV": {"r²SCAN": {"electrons": 2.226, "holes": -0.656}, "HSE06": {"electrons": 2.312, "holes": -0.9}, "dielectric-dependent hybrid": {"electrons": 2.312, "holes": -0.753}, "that hybrid with spin–orbit coupling": {"electrons": 1.679, "holes": -0.748}}, "calculated_alignment": "staggered (type II)", "layers": [{"material": "KNbO₃", "is_an_ordered_model_of_an_alloy": false, "strains_along_the_cell_vectors_in_the_plane_percent": [0.0, 0.0], "principal_strains_in_the_plane_percent": [0.0, 0.0], "strain_along_the_growth_percent": 0.0, "mean_bonds_A": {"Nb–O": 1.998}, "mean_B_O_B_angles_degrees": {"in the plane": 180.0, "across the plane": 180.0}, "electronic_permittivity_r2scan": 5.73, "share_of_exact_exchange": 0.174, "orbitals_of_the_edges_r2scan": {"valence": {"O 2p": 1.0}, "conduction": {"Nb 4d": 1.0}}, "gap_eV": {"r²SCAN": 1.947, "HSE06": 2.828, "dielectric-dependent hybrid": 2.934, "that hybrid with spin–orbit coupling": 2.889}, "structure_before_relaxing_A": {"symbols": ["O", "O", "O", "O", "O", "O", "O", "O", "O", "O", "O", "O", "Nb", "Nb", "Nb", "Nb", "K", "K", "K", "K"], "cell": [[5.652, 0.0, 0.0], [0.0, 5.652, 0.0], [0.0, 0.0, 7.992]], "positions": [[1.2717, 1.5543, -0.199828], [4.0977, 1.2717, 0.199828], [1.5543, 4.3803, -0.199828], [4.3803, 4.0977, 0.199828], [0.28256, 0.0, 1.998], [2.54344, 2.826, 1.998], [1.2717, 1.5543, 4.195828], [4.0977, 1.2717, 3.796172], [1.5543, 4.3803, 4.195828], [4.3803, 4.0977, 3.796172], [-0.28256, 0.0, 5.994], [3.10856, 2.826, 5.994], [0.0, 0.0, 0.0], [2.826, 2.826, 0.0], [0.0, 0.0, 3.996], [2.826, 2.826, 3.996], [2.826, 0.0, 1.998], [0.0, 2.826, 1.998], [2.826, 0.0, 5.994], [0.0, 2.826, 5.994]]}, "structure_after_relaxing_A": {"symbols": ["O", "O", "O", "O", "O", "O", "O", "O", "O", "O", "O", "O", "Nb", "Nb", "Nb", "Nb", "K", "K", "K", "K"], "cell": [[5.652, 0.0, 0.0], [0.0, 5.652, 0.0], [0.0, 0.0, 7.992261]], "positions": [[1.413109, 1.412932, 7.992041], [4.239109, 1.413068, 0.00022], [1.412891, 4.238932, 7.992041], [4.238891, 4.239068, 0.00022], [-0.000508, -0.000347, 1.998065], [2.826508, 2.825653, 1.998065], [1.413109, 1.412932, 3.99635], [4.239109, 1.413068, 3.99591], [1.412891, 4.238932, 3.99635], [4.238891, 4.239068, 3.99591], [5.652508, 0.000347, 5.994196], [2.825492, 2.826347, 5.994196], [0.0, -0.0, 0.0], [2.826, 2.826, 0.0], [0.0, -0.0, 3.99613], [2.826, 2.826, 3.99613], [2.825328, -0.000307, 1.998065], [0.000672, 2.825693, 1.998065], [2.826672, 0.000307, 5.994196], [-0.000672, 2.826307, 5.994196]]}}, {"material": "La₀.₅Bi₀.₅ScO₃", "is_an_ordered_model_of_an_alloy": true, "strains_along_the_cell_vectors_in_the_plane_percent": [-1.1, -1.1], "principal_strains_in_the_plane_percent": [-1.1, -1.1], "strain_along_the_growth_percent": 1.14, "mean_bonds_A": {"Sc–O": 2.104}, "mean_B_O_B_angles_degrees": {"in the plane": 145.7, "across the plane": 147.6}, "electronic_permittivity_r2scan": 5.33, "share_of_exact_exchange": 0.188, "orbitals_of_the_edges_r2scan": {"valence": {"O 2p": 0.795, "La 5d": 0.007, "La 4f": 0.01, "Bi 6s": 0.168, "Bi 6p": 0.013}, "conduction": {"O 2s": 0.06, "O 2p": 0.147, "Sc 3d": 0.207, "La 5d": 0.021, "La 4f": 0.029, "Bi 6p": 0.522}}, "gap_eV": {"r²SCAN": 3.517, "HSE06": 4.24, "dielectric-dependent hybrid": 4.493, "that hybrid with spin–orbit coupling": 3.82}, "structure_before_relaxing_A": {"symbols": ["O", "O", "O", "O", "O", "O", "O", "O", "O", "O", "O", "O", "Sc", "Sc", "Sc", "Sc", "La", "Bi", "La", "Bi"], "cell": [[5.652, 0.0, 0.0], [0.0, 5.652, 0.0], [0.0, 0.0, 8.135932]], "positions": [[1.2717, 1.5543, -0.203404], [4.0977, 1.2717, 0.203404], [1.5543, 4.3803, -0.203404], [4.3803, 4.0977, 0.203404], [0.282592, 0.0, 2.033983], [2.543408, 2.826, 2.033983], [1.2717, 1.5543, 4.27137], [4.0977, 1.2717, 3.864562], [1.5543, 4.3803, 4.27137], [4.3803, 4.0977, 3.864562], [-0.282592, 0.0, 6.101949], [3.108592, 2.826, 6.101949], [0.0, 0.0, 0.0], [2.826, 2.826, 0.0], [0.0, 0.0, 4.067966], [2.826, 2.826, 4.067966], [2.826, 0.0, 2.033983], [0.0, 2.826, 2.033983], [2.826, 0.0, 6.101949], [0.0, 2.826, 6.101949]]}, "structure_after_relaxing_A": {"symbols": ["O", "O", "O", "O", "O", "O", "O", "O", "O", "O", "O", "O", "Sc", "Sc", "Sc", "Sc", "La", "Bi", "La", "Bi"], "cell": [[5.652, 0.0, 0.0], [0.0, 5.652, 0.0], [0.0, 0.0, 8.174094]], "positions": [[1.119455, 1.710428, 7.668092], [3.904624, 1.091428, 0.345174], [1.747376, 4.560572, 7.82892], [4.532545, 3.941572, 0.506002], [0.523363, 0.184229, 2.043524], [2.205471, 2.956228, 2.043524], [1.119455, 1.710428, 4.593049], [3.904624, 1.091428, 3.741873], [1.747376, 4.560572, 4.432221], [4.532545, 3.941572, 3.581045], [5.128637, -0.184229, 6.130571], [3.446529, 2.695772, 6.130571], [-0.0, 0.0, -0.0], [2.826, 2.826, -0.0], [-0.0, 0.0, 4.087047], [2.826, 2.826, 4.087047], [2.867831, -0.22138, 2.043524], [-0.059258, 2.641331, 2.043524], [2.784169, 0.22138, 6.130571], [0.059258, 3.010669, 6.130571]]}}], "superlattice": {"thicknesses_A": {"KNbO₃": 22.0, "La₀.₅Bi₀.₅ScO₃": 26.6}, "atoms_held": [1, 3, 6, 8, 11, 14, 17, 20, 23, 26, 29, 31, 34, 36, 39, 42, 45, 48, 51, 53, 56, 59, 63, 66, 70, 73, 76, 79, 82, 85, 89, 92, 95, 98, 102, 105, 108, 111, 115, 118], "structure_before_relaxing_A": {"symbols": ["O", "O", "O", "O", "O", "O", "O", "O", "O", "O", "O", "O", "O", "O", "O", "O", "O", "O", "O", "O", "O", "O", "O", "O", "O", "O", "O", "O", "O", "O", "O", "O", "O", "Nb", "Nb", "Nb", "Nb", "Nb", "Nb", "Nb", "Nb", "Nb", "Nb", "Nb", "K", "K", "K", "K", "K", "K", "K", "K", "K", "K", "K", "O", "O", "O", "O", "O", "O", "O", "O", "O", "O", "O", "O", "O", "O", "O", "O", "O", "O", "O", "O", "O", "O", "O", "O", "O", "O", "O", "O", "O", "O", "O", "O", "O", "O", "O", "O", "O", "O", "O", "Sc", "Sc", "Sc", "Sc", "Sc", "Sc", "Sc", "Sc", "Sc", "Sc", "Sc", "Sc", "Sc", "La", "La", "La", "Bi", "Bi", "Bi", "La", "La", "La", "La", "Bi", "Bi", "Bi"], "cell": [[5.652, 0.0, 0.0], [0.0, 5.652, 0.0], [0.0, 0.0, 48.544523]], "positions": [[1.413109, 1.412932, 48.544303], [1.413109, 1.412932, 7.992041], [1.413109, 1.412932, 15.984302], [4.239109, 1.413068, 7.992481], [4.239109, 1.413068, 15.984742], [1.412891, 4.238932, 48.544303], [1.412891, 4.238932, 7.992041], [1.412891, 4.238932, 15.984302], [4.238891, 4.239068, 7.992481], [4.238891, 4.239068, 15.984742], [5.651492, 5.651653, 1.998065], [5.651492, 5.651653, 9.990326], [5.651492, 5.651653, 17.982587], [2.826508, 2.825653, 1.998065], [2.826508, 2.825653, 9.990326], [2.826508, 2.825653, 17.982587], [1.413109, 1.412932, 3.99635], [1.413109, 1.412932, 11.988611], [1.413109, 1.412932, 19.980872], [4.239109, 1.413068, 3.99591], [4.239109, 1.413068, 11.988171], [4.239109, 1.413068, 19.980432], [1.412891, 4.238932, 3.99635], [1.412891, 4.238932, 11.988611], [1.412891, 4.238932, 19.980872], [4.238891, 4.239068, 3.99591], [4.238891, 4.239068, 11.988171], [4.238891, 4.239068, 19.980432], [0.000508, 0.000347, 5.994196], [0.000508, 0.000347, 13.986457], [2.825492, 2.826347, 5.994196], [2.825492, 2.826347, 13.986457], [2.825492, 2.826347, 21.978718], [-0.0, -0.0, 0.0], [-0.0, -0.0, 7.992261], [-0.0, -0.0, 15.984522], [2.826, 2.826, 7.992261], [2.826, 2.826, 15.984522], [-0.0, -0.0, 3.99613], [-0.0, -0.0, 11.988391], [-0.0, -0.0, 19.980652], [2.826, 2.826, 3.99613], [2.826, 2.826, 11.988391], [2.826, 2.826, 19.980652], [2.825328, 5.651693, 1.998065], [2.825328, 5.651693, 9.990326], [2.825328, 5.651693, 17.982587], [0.000672, 2.825693, 1.998065], [0.000672, 2.825693, 9.990326], [0.000672, 2.825693, 17.982587], [2.826672, 0.000307, 5.994196], [2.826672, 0.000307, 13.986457], [5.651328, 2.826307, 5.994196], [5.651328, 2.826307, 13.986457], [5.651328, 2.826307, 21.978718], [1.119455, 1.710428, 23.516239], [1.119455, 1.710428, 31.690333], [1.119455, 1.710428, 39.864427], [3.904624, 1.091428, 24.367415], [3.904624, 1.091428, 32.541509], [3.904624, 1.091428, 40.715603], [3.904624, 1.091428, 0.345174], [1.747376, 4.560572, 23.677067], [1.747376, 4.560572, 31.851161], [1.747376, 4.560572, 40.025255], [4.532545, 3.941572, 24.528243], [4.532545, 3.941572, 32.702337], [4.532545, 3.941572, 40.876431], [4.532545, 3.941572, 0.506002], [0.523363, 0.184229, 26.065765], [0.523363, 0.184229, 34.239859], [0.523363, 0.184229, 42.413953], [2.205471, 2.956228, 26.065765], [2.205471, 2.956228, 34.239859], [2.205471, 2.956228, 42.413953], [1.119455, 1.710428, 28.61529], [1.119455, 1.710428, 36.789384], [1.119455, 1.710428, 44.963478], [3.904624, 1.091428, 27.764114], [3.904624, 1.091428, 35.938208], [3.904624, 1.091428, 44.112302], [1.747376, 4.560572, 28.454462], [1.747376, 4.560572, 36.628556], [1.747376, 4.560572, 44.80265], [4.532545, 3.941572, 27.603286], [4.532545, 3.941572, 35.77738], [4.532545, 3.941572, 43.951474], [5.128637, 5.467771, 21.978718], [5.128637, 5.467771, 30.152812], [5.128637, 5.467771, 38.326906], [5.128637, 5.467771, 46.501], [3.446529, 2.695772, 30.152812], [3.446529, 2.695772, 38.326906], [3.446529, 2.695772, 46.501], [-0.0, 0.0, 24.022241], [-0.0, 0.0, 32.196335], [-0.0, 0.0, 40.370429], [2.826, 2.826, 24.022241], [2.826, 2.826, 32.196335], [2.826, 2.826, 40.370429], [2.826, 2.826, -0.0], [-0.0, 0.0, 28.109288], [-0.0, 0.0, 36.283382], [-0.0, 0.0, 44.457476], [2.826, 2.826, 28.109288], [2.826, 2.826, 36.283382], [2.826, 2.826, 44.457476], [2.867831, 5.43062, 26.065765], [2.867831, 5.43062, 34.239859], [2.867831, 5.43062, 42.413953], [5.592742, 2.641331, 26.065765], [5.592742, 2.641331, 34.239859], [5.592742, 2.641331, 42.413953], [2.784169, 0.22138, 21.978718], [2.784169, 0.22138, 30.152812], [2.784169, 0.22138, 38.326906], [2.784169, 0.22138, 46.501], [0.059258, 3.010669, 30.152812], [0.059258, 3.010669, 38.326906], [0.059258, 3.010669, 46.501]]}, "structure_after_relaxing_A": {"symbols": ["O", "O", "O", "O", "O", "O", "O", "O", "O", "O", "O", "O", "O", "O", "O", "O", "O", "O", "O", "O", "O", "O", "O", "O", "O", "O", "O", "O", "O", "O", "O", "O", "O", "Nb", "Nb", "Nb", "Nb", "Nb", "Nb", "Nb", "Nb", "Nb", "Nb", "Nb", "K", "K", "K", "K", "K", "K", "K", "K", "K", "K", "K", "O", "O", "O", "O", "O", "O", "O", "O", "O", "O", "O", "O", "O", "O", "O", "O", "O", "O", "O", "O", "O", "O", "O", "O", "O", "O", "O", "O", "O", "O", "O", "O", "O", "O", "O", "O", "O", "O", "O", "Sc", "Sc", "Sc", "Sc", "Sc", "Sc", "Sc", "Sc", "Sc", "Sc", "Sc", "Sc", "Sc", "La", "La", "La", "Bi", "Bi", "Bi", "La", "La", "La", "La", "Bi", "Bi", "Bi"], "cell": [[5.652, 0.0, 0.0], [0.0, 5.652, 0.0], [0.0, 0.0, 48.544523]], "positions": [[1.229485, 1.484959, 48.131458], [1.413109, 1.412932, 7.992041], [1.371872, 1.415037, 15.961781], [4.239109, 1.413068, 7.992481], [4.201559, 1.418965, 16.001403], [1.562541, 4.450144, 48.143295], [1.412891, 4.238932, 7.992041], [1.373283, 4.239809, 15.965984], [4.238891, 4.239068, 7.992481], [4.195347, 4.241117, 16.007057], [5.757995, 5.665654, 1.948432], [5.651492, 5.651653, 9.990326], [5.695955, 5.649236, 17.981209], [2.732293, 2.82292, 2.065026], [2.826508, 2.825653, 9.990326], [2.731483, 2.806715, 17.975407], [1.384863, 1.393218, 4.036056], [1.413109, 1.412932, 11.988611], [1.424429, 1.369328, 20.142762], [4.22683, 1.402222, 3.974286], [4.239109, 1.413068, 11.988171], [4.196684, 1.36435, 19.888051], [1.376108, 4.240785, 4.030808], [1.412891, 4.238932, 11.988611], [1.465516, 4.284808, 20.121033], [4.223679, 4.244288, 3.971232], [4.238891, 4.239068, 11.988171], [4.248474, 4.21478, 19.86617], [-0.021633, -0.003384, 5.99543], [0.000508, 0.000347, 13.986457], [2.824743, 2.825185, 6.015802], [2.825492, 2.826347, 13.986457], [3.041495, 2.75422, 21.885206], [-0.037387, 0.031154, 0.043324], [0.0, 0.0, 7.992261], [0.117623, 0.007238, 15.982821], [2.826, 2.826, 7.992261], [2.9336, 2.832634, 15.982586], [0.124603, -0.008046, 4.051949], [0.0, 0.0, 11.988391], [-0.034056, 0.117939, 19.993525], [2.949836, 2.817372, 3.956281], [2.826, 2.826, 11.988391], [2.84344, 2.9643, 19.980876], [2.858248, 5.629261, 2.019726], [2.825328, 5.651693, 9.990326], [2.84037, 5.685108, 17.951227], [0.03792, 2.807734, 2.025968], [0.000672, 2.825693, 9.990326], [0.024244, 2.85484, 17.965318], [2.859309, -0.00325, 6.01076], [2.826672, 0.000307, 13.986457], [5.677461, 2.822427, 6.01228], [5.651328, 2.826307, 13.986457], [5.672961, 2.921046, 22.048167], [1.319985, 1.522596, 23.710357], [1.119455, 1.710428, 31.690333], [1.121092, 1.708669, 39.853426], [3.982937, 1.073595, 24.222896], [3.904624, 1.091428, 32.541509], [3.898948, 1.095217, 40.707029], [4.08388, 1.140422, -0.030614], [1.819634, 4.549268, 23.726134], [1.747376, 4.560572, 31.851161], [1.739376, 4.558845, 40.0137], [4.539838, 3.939719, 24.550265], [4.532545, 3.941572, 32.702337], [4.519635, 3.952968, 40.890293], [4.546354, 4.011546, 0.007353], [0.524739, 0.097875, 26.09716], [0.523363, 0.184229, 34.239859], [0.515628, 0.175997, 42.381266], [2.231081, 2.973932, 26.086639], [2.205471, 2.956228, 34.239859], [2.201875, 2.962211, 42.388875], [1.135008, 1.705029, 28.622444], [1.119455, 1.710428, 36.789384], [1.13862, 1.68739, 44.910284], [3.911208, 1.089422, 27.752925], [3.904624, 1.091428, 35.938208], [3.896543, 1.075432, 44.133536], [1.756136, 4.5547, 28.474476], [1.747376, 4.560572, 36.628556], [1.77317, 4.593503, 44.722212], [4.551568, 3.931281, 27.611669], [4.532545, 3.941572, 35.77738], [4.573584, 3.908774, 44.013012], [5.338161, 5.592165, 21.900954], [5.128696, 5.466512, 30.157801], [5.128637, 5.467771, 38.326906], [5.225566, 5.411359, 46.44938], [3.455764, 2.694822, 30.158275], [3.446529, 2.695772, 38.326906], [3.327504, 2.771036, 46.445537], [0.082889, -0.024887, 24.077721], [0.0, 0.0, 32.196335], [-0.005315, 0.007153, 40.354185], [2.803459, 2.804145, 24.060102], [2.826, 2.826, 32.196335], [2.822931, 2.828904, 40.35755], [2.828905, 2.865761, -0.014444], [0.010885, 0.002736, 28.11837], [0.0, 0.0, 36.283382], [0.030359, 0.037041, 44.394447], [2.839148, 2.831282, 28.120805], [2.826, 2.826, 36.283382], [2.765542, 2.81545, 44.42534], [2.888077, 5.455457, 26.038383], [2.867831, 5.43062, 34.239859], [2.864345, 5.435942, 42.404037], [5.609219, 2.685217, 26.06467], [5.592742, 2.641331, 34.239859], [5.587055, 2.662283, 42.419694], [2.804621, 0.217336, 22.136456], [2.788067, 0.223387, 30.156632], [2.784169, 0.22138, 38.326906], [2.755378, 0.21322, 46.435469], [0.069902, 3.014103, 30.150753], [0.059258, 3.010669, 38.326906], [-0.13287, 3.146104, 46.513472]]}}, "run_times": ["r²SCAN relaxation of a strained layer in the DFT code, 4 runs (20 atoms): 16 to 64 s each on 16 vCPUs (AMD EPYC, Intel Xeon).", "r²SCAN bands and permittivity of a strained layer in the DFT code, 2 runs (20 atoms): 78 to 174 s each on 16 vCPUs (Intel Xeon).", "r²SCAN, HSE06, dielectric-dependent hybrid and spin–orbit levels of a strained layer in the DFT code, 2 runs (20 atoms): 92 to 148 s each on 16 vCPUs (AMD EPYC).", "r²SCAN relaxation of the superlattice (120 atoms): 205 s on 16 vCPUs (AMD EPYC)."]}